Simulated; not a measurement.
{"formula": "CuIn2AsSe2", "space_group": "I-4m2", "property": "band gap", "method": {"name": "HSE06, without phonons or spin–orbit coupling, but for the values that name the coupling", "program": "dft", "known_error": "In our tests on 80 compounds of Cu or Ag, HSE06 missed the measured gap by 0.35 eV on average, and was usually too narrow."}, "notes": ["The change that spin–orbit coupling makes to the gap is from HSE06 made self-consistent with it.", "The remaining notes are on the crystal's structure and ground state.", "r²SCAN+rVV10 puts Cu's and Ag's filled d levels too high, so such a compound's gap is typically 0.6 to 1.1 eV too narrow, and can close."], "values": {"band_gap_eV": 0.52, "gap_type": "direct", "valence_top_at": "Γ", "conduction_bottom_at": "Γ", "least_direct_gap_eV": 0.52, "band_gap_with_spin_orbit_eV": 0.43, "least_direct_gap_with_spin_orbit_eV": 0.43}, "structure": {"cell": {"a": 4.189, "c": 17.451}, "sites": [["Cu", "2a", 0, 0, 0], ["In", "4e", 0, 0, 0.3391], ["As", "2c", 0, 0.5, 0.25], ["Se", "4f", 0, 0.5, 0.57]], "relaxed_in": "r²SCAN+rVV10", "starting_structure": "a calculated one from the Materials Project"}, "ground_state": {"method": "r²SCAN+rVV10", "program": "dft", "energy_above_hull_meV_per_atom": 9, "band_gap_eV": 0.0, "magnetic_order": "none"}, "notes_on_the_results": {"notes": ["The structure was relaxed as a metal's, since r²SCAN+rVV10 leaves it no gap."]}, "run_times": {"this_property": ["HSE06 single point with band energies, 2 runs (6 atoms, 147 k-points): 40 s (bands at 1 k-point) and 42 s (bands at 3 k-points) on 16 vCPUs (AMD EPYC).", "HSE06 single point (6 atoms, 147 k-points): 39 s on 16 vCPUs (AMD EPYC).", "r²SCAN+SOC single point with band energies (6 atoms, 243 k-points, with a search for the band edges over many further k-points): 11 s on 16 vCPUs (AMD EPYC).", "HSE06+SOC single point with band energies, 2 runs (6 atoms, 147 k-points): 5.6 min (bands at 3 k-points) and 6.2 min (bands at 1 k-point) on 16 vCPUs (AMD EPYC).", "r²SCAN single point, 2 runs (6 atoms): 5 s (64 k-points) and 15 s (576 k-points) on 4 vCPUs (AMD EPYC).", "r²SCAN single point with band energies, 2 runs (6 atoms, 400 k-points): 14 s (bands at 11 k-points) and 24 s (bands at 157 k-points) on 4 vCPUs (AMD EPYC).", "r²SCAN single point with band energies (6 atoms, 400 k-points, bands at 460 k-points): 19 s on 16 vCPUs (AMD EPYC).", "Together these used 3.9 vCPU-hours."]}}